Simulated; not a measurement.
{"series": "Hyperfine couplings: pairs of H in oxygen vacancies in amorphous In–Zn oxide (In:Zn = 5:1)", "what_changes": "the site", "about": "These values are gathered from the members' own records, and the series may have further members that aren't given here. A pair of members is compared in the methods that have both. The methods disagree on it if two put it in opposite orders, each by more than any stated margin, and it's otherwise too close to tell if one is within that margin. Signs are counted likewise. A percentage is null where the mean size is within the margin. Agreement between methods doesn't show that they're right.", "quantities": [{"quantity": "the standard deviation of the whole ESR pattern at charge +1 (with a neutral H atom or a hole on O), in mT", "methods_and_checks": ["Plane-wave PAW DFT in VASP 6.6.1, with the potentials In_d, Ga_d_GW, Zn, O and H, at 450 eV, in a periodic amorphous cell of about 72 metal atoms, made self-consistent at the one k-point (¼, ¼, ¼). Each run begins with a rough one in PBEsol, which in a charged cell gives a BRMIX warning, as it starts from neutral atoms. Every run is a single point at a structure that r²SCAN relaxed in our DFT code, in a cell that a learned potential had quenched. A defect's structure is a minimum from a search about one site. It needn't be the lowest there, nor its charge the stable one. The cell has one defect for about 100 O, and a uniform background cancels any charge. Its O are matched to the perfect film's by the least movement, which also names any vacant site, and a distance from the defect is from the nearest of that site and its H. r²SCAN and LAK are meta-GGAs, and HSE06 is a screened hybrid. A hyperfine coupling, as ESR or ENDOR sees it, is between the cell's one unpaired electron and a nucleus, with the atoms at rest, scalar relativity and no spin–orbit coupling. It has an isotropic (Fermi contact) part and a dipolar one, and its principal values include both. The core's polarisation is included for O, and left out for the metals. The nuclear g-factors are 5.586 for ¹H, −0.758 for ¹⁷O, 1.231 for ¹¹⁵In, 1.344 for ⁶⁹Ga and 0.350 for ⁶⁷Zn, from PySCF's table. An atom's spin is that within its own sphere, so the atoms' spins add up to less than one, and H's small sphere holds only about 37% of a neutral H atom's. The spread is the share of the atoms over which the spin lies, by the participation ratio of their spins' sizes. The pattern's standard deviation is that in field of all the ESR lines together, resolved splittings included, from the couplings of all the cell's In, Ga and H, taken as those isotopes, over all directions, at a g of 2 and in a much greater field. It isn't one line's width, and where one nucleus gives most of it, ESR may see separate lines. In, Ga and Zn count as bonded to O within 2.65, 2.35 and 2.5 Å, and to H within 2.45, 2.2 and 2.25, and H to O within 1.3. Such a form is almost never the stable one, and many sites have none. Of about 2,100, 99% lay over the mean of the two neighbouring charges in HSE06, and a neutral H atom by 1.7 to 3.2 eV. In eight small radicals in r²SCAN, each element's largest principal values were on average within 3% of those of PySCF with all electrons. In another, whose spin lies in a p orbital of O, r²SCAN's isotropic part there was 50% too large, and HSE06's 4%. At a Zn with spin in its d shell, the core's term that is left out can exceed the isotropic coupling. In six defects' cells in r²SCAN, four k-points moved the largest isotropic coupling by at most 3%, though in three the gap closed, so a larger cell, which wasn't tried, might not hold the electron so. LAK's and HSE06's values are at r²SCAN's structure, and would differ at their own. No second code has repeated a film. Against the largest principal values at ten nuclei, of interstitial Zn in ZnSe, H in CaF₂, muonium in MgO and the radicals ZnH, GaO and InO, HSE06's median miss was 5%, with eight within 30%, which passes our bars of 15% and three quarters. r²SCAN's was 5%, and LAK's 6%. But the only Ga and In among them, in GaO and InO, were 46 and 68% too small in HSE06, 30 and 44% in r²SCAN, and 10 and 12% in LAK. We found no measured coupling of a vacancy, or in a film."], "members": [{"member": "cell 1, site 151", "note": "Its form relaxes to another structure in HSE06, and ionises.", "r²SCAN": 34.3, "LAK": 31.7, "HSE06": 35.8}, {"member": "cell 5, site 113", "note": "Its form relaxes to another structure in HSE06, and ionises.", "r²SCAN": 18.1, "LAK": 17.5, "HSE06": 21.4}], "agreement": {"margin": 1.0, "all methods": {"on_each_member's_sign": {"agree": 2, "disagree": 0}, "on_each_pair's_order": {"agree": 1, "disagree": 0}}, "LAK against r²SCAN": {"on_each_member's_sign": {"agree": 2, "disagree": 0}, "on_each_pair's_order": {"agree": 1, "disagree": 0}, "mean_difference": -1.6, "mean_absolute_difference_as_percent_of_the_mean_size": 6.1, "mean_absolute_difference_in_changes_between_members_as_percent_of_their_mean_size": 12.3}, "HSE06 against r²SCAN": {"on_each_member's_sign": {"agree": 2, "disagree": 0}, "on_each_pair's_order": {"agree": 1, "disagree": 0}, "mean_difference": 2.4, "mean_absolute_difference_as_percent_of_the_mean_size": 9.2, "mean_absolute_difference_in_changes_between_members_as_percent_of_their_mean_size": 11.1}}}, {"quantity": "¹H's isotropic coupling at an H that isn't a hydroxyl's at charge +1 (with a neutral H atom or a hole on O), in MHz", "methods_and_checks": ["Plane-wave PAW DFT in VASP 6.6.1, with the potentials In_d, Ga_d_GW, Zn, O and H, at 450 eV, in a periodic amorphous cell of about 72 metal atoms, made self-consistent at the one k-point (¼, ¼, ¼). Each run begins with a rough one in PBEsol, which in a charged cell gives a BRMIX warning, as it starts from neutral atoms. Every run is a single point at a structure that r²SCAN relaxed in our DFT code, in a cell that a learned potential had quenched. A defect's structure is a minimum from a search about one site. It needn't be the lowest there, nor its charge the stable one. The cell has one defect for about 100 O, and a uniform background cancels any charge. Its O are matched to the perfect film's by the least movement, which also names any vacant site, and a distance from the defect is from the nearest of that site and its H. r²SCAN and LAK are meta-GGAs, and HSE06 is a screened hybrid. A hyperfine coupling, as ESR or ENDOR sees it, is between the cell's one unpaired electron and a nucleus, with the atoms at rest, scalar relativity and no spin–orbit coupling. It has an isotropic (Fermi contact) part and a dipolar one, and its principal values include both. The core's polarisation is included for O, and left out for the metals. The nuclear g-factors are 5.586 for ¹H, −0.758 for ¹⁷O, 1.231 for ¹¹⁵In, 1.344 for ⁶⁹Ga and 0.350 for ⁶⁷Zn, from PySCF's table. An atom's spin is that within its own sphere, so the atoms' spins add up to less than one, and H's small sphere holds only about 37% of a neutral H atom's. The spread is the share of the atoms over which the spin lies, by the participation ratio of their spins' sizes. The pattern's standard deviation is that in field of all the ESR lines together, resolved splittings included, from the couplings of all the cell's In, Ga and H, taken as those isotopes, over all directions, at a g of 2 and in a much greater field. It isn't one line's width, and where one nucleus gives most of it, ESR may see separate lines. In, Ga and Zn count as bonded to O within 2.65, 2.35 and 2.5 Å, and to H within 2.45, 2.2 and 2.25, and H to O within 1.3. Such a form is almost never the stable one, and many sites have none. Of about 2,100, 99% lay over the mean of the two neighbouring charges in HSE06, and a neutral H atom by 1.7 to 3.2 eV. In eight small radicals in r²SCAN, each element's largest principal values were on average within 3% of those of PySCF with all electrons. In another, whose spin lies in a p orbital of O, r²SCAN's isotropic part there was 50% too large, and HSE06's 4%. At a Zn with spin in its d shell, the core's term that is left out can exceed the isotropic coupling. In six defects' cells in r²SCAN, four k-points moved the largest isotropic coupling by at most 3%, though in three the gap closed, so a larger cell, which wasn't tried, might not hold the electron so. LAK's and HSE06's values are at r²SCAN's structure, and would differ at their own. No second code has repeated a film. Against the largest principal values at ten nuclei, of interstitial Zn in ZnSe, H in CaF₂, muonium in MgO and the radicals ZnH, GaO and InO, HSE06's median miss was 5%, with eight within 30%, which passes our bars of 15% and three quarters. r²SCAN's was 5%, and LAK's 6%. But the only Ga and In among them, in GaO and InO, were 46 and 68% too small in HSE06, 30 and 44% in r²SCAN, and 10 and 12% in LAK. We found no measured coupling of a vacancy, or in a film."], "members": [{"member": "cell 1, site 151, H 173 (InZn)", "note": "Its form relaxes to another structure in HSE06, and ionises.", "r²SCAN": 612.0, "LAK": 612.0, "HSE06": 660.0}, {"member": "cell 1, site 151, H 174 (InZn)", "note": "Its form relaxes to another structure in HSE06, and ionises.", "r²SCAN": 405.0, "LAK": 407.0, "HSE06": 423.0}, {"member": "cell 5, site 113, H 173 (In3)", "note": "Its form relaxes to another structure in HSE06, and ionises.", "r²SCAN": 7.0, "LAK": 6.0, "HSE06": 8.0}, {"member": "cell 5, site 113, H 174 (InZn)", "note": "Its form relaxes to another structure in HSE06, and ionises.", "r²SCAN": 684.0, "LAK": 661.0, "HSE06": 808.0}], "agreement": {"margin": 10.0, "all methods": {"on_each_member's_sign": {"agree": 3, "disagree": 0, "too_close_to_tell": 1}, "on_each_pair's_order": {"agree": 6, "disagree": 0}}, "LAK against r²SCAN": {"on_each_member's_sign": {"agree": 3, "disagree": 0, "too_close_to_tell": 1}, "on_each_pair's_order": {"agree": 6, "disagree": 0}, "mean_difference": -5.5, "mean_absolute_difference_as_percent_of_the_mean_size": 1.5, "mean_absolute_difference_in_changes_between_members_as_percent_of_their_mean_size": 3.4}, "HSE06 against r²SCAN": {"on_each_member's_sign": {"agree": 3, "disagree": 0, "too_close_to_tell": 1}, "on_each_pair's_order": {"agree": 6, "disagree": 0}, "mean_difference": 47.8, "mean_absolute_difference_as_percent_of_the_mean_size": 11.2, "mean_absolute_difference_in_changes_between_members_as_percent_of_their_mean_size": 17.8}}}, {"quantity": "⁶⁷Zn's isotropic coupling at the metal with the most spin at charge +1 (with a neutral H atom or a hole on O), in MHz", "methods_and_checks": ["Plane-wave PAW DFT in VASP 6.6.1, with the potentials In_d, Ga_d_GW, Zn, O and H, at 450 eV, in a periodic amorphous cell of about 72 metal atoms, made self-consistent at the one k-point (¼, ¼, ¼). Each run begins with a rough one in PBEsol, which in a charged cell gives a BRMIX warning, as it starts from neutral atoms. Every run is a single point at a structure that r²SCAN relaxed in our DFT code, in a cell that a learned potential had quenched. A defect's structure is a minimum from a search about one site. It needn't be the lowest there, nor its charge the stable one. The cell has one defect for about 100 O, and a uniform background cancels any charge. Its O are matched to the perfect film's by the least movement, which also names any vacant site, and a distance from the defect is from the nearest of that site and its H. r²SCAN and LAK are meta-GGAs, and HSE06 is a screened hybrid. A hyperfine coupling, as ESR or ENDOR sees it, is between the cell's one unpaired electron and a nucleus, with the atoms at rest, scalar relativity and no spin–orbit coupling. It has an isotropic (Fermi contact) part and a dipolar one, and its principal values include both. The core's polarisation is included for O, and left out for the metals. The nuclear g-factors are 5.586 for ¹H, −0.758 for ¹⁷O, 1.231 for ¹¹⁵In, 1.344 for ⁶⁹Ga and 0.350 for ⁶⁷Zn, from PySCF's table. An atom's spin is that within its own sphere, so the atoms' spins add up to less than one, and H's small sphere holds only about 37% of a neutral H atom's. The spread is the share of the atoms over which the spin lies, by the participation ratio of their spins' sizes. The pattern's standard deviation is that in field of all the ESR lines together, resolved splittings included, from the couplings of all the cell's In, Ga and H, taken as those isotopes, over all directions, at a g of 2 and in a much greater field. It isn't one line's width, and where one nucleus gives most of it, ESR may see separate lines. In, Ga and Zn count as bonded to O within 2.65, 2.35 and 2.5 Å, and to H within 2.45, 2.2 and 2.25, and H to O within 1.3. Such a form is almost never the stable one, and many sites have none. Of about 2,100, 99% lay over the mean of the two neighbouring charges in HSE06, and a neutral H atom by 1.7 to 3.2 eV. In eight small radicals in r²SCAN, each element's largest principal values were on average within 3% of those of PySCF with all electrons. In another, whose spin lies in a p orbital of O, r²SCAN's isotropic part there was 50% too large, and HSE06's 4%. At a Zn with spin in its d shell, the core's term that is left out can exceed the isotropic coupling. In six defects' cells in r²SCAN, four k-points moved the largest isotropic coupling by at most 3%, though in three the gap closed, so a larger cell, which wasn't tried, might not hold the electron so. LAK's and HSE06's values are at r²SCAN's structure, and would differ at their own. No second code has repeated a film. Against the largest principal values at ten nuclei, of interstitial Zn in ZnSe, H in CaF₂, muonium in MgO and the radicals ZnH, GaO and InO, HSE06's median miss was 5%, with eight within 30%, which passes our bars of 15% and three quarters. r²SCAN's was 5%, and LAK's 6%. But the only Ga and In among them, in GaO and InO, were 46 and 68% too small in HSE06, 30 and 44% in r²SCAN, and 10 and 12% in LAK. We found no measured coupling of a vacancy, or in a film."], "members": [{"member": "cell 1, site 151, Zn 68 (3 O and 2 H)", "note": "Its form relaxes to another structure in HSE06, and ionises.", "r²SCAN": -56.0, "LAK": -56.0, "HSE06": -57.0}, {"member": "cell 5, site 113, Zn 62 (4 O and 1 H)", "note": "Its form relaxes to another structure in HSE06, and ionises.", "r²SCAN": -57.0, "LAK": -57.0, "HSE06": -60.0}], "agreement": {"margin": 10.0, "all methods": {"on_each_member's_sign": {"agree": 2, "disagree": 0}, "on_each_pair's_order": {"agree": 0, "disagree": 0, "too_close_to_tell": 1}}, "LAK against r²SCAN": {"on_each_member's_sign": {"agree": 2, "disagree": 0}, "on_each_pair's_order": {"agree": 0, "disagree": 0, "too_close_to_tell": 1}, "mean_difference": 0.0, "mean_absolute_difference_as_percent_of_the_mean_size": 0.0, "mean_absolute_difference_in_changes_between_members_as_percent_of_their_mean_size": null}, "HSE06 against r²SCAN": {"on_each_member's_sign": {"agree": 2, "disagree": 0}, "on_each_pair's_order": {"agree": 0, "disagree": 0, "too_close_to_tell": 1}, "mean_difference": -2.0, "mean_absolute_difference_as_percent_of_the_mean_size": 3.5, "mean_absolute_difference_in_changes_between_members_as_percent_of_their_mean_size": null}}}]}